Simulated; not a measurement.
{"formula": "SrPdGa", "space_group": "P6_3/mmc", "property": "relaxed structure and formation energy", "method": {"name": "r²SCAN", "program": "dft", "known_error": "On alloys and other crystals with few anions or none in our tests, it missed measured formation enthalpies by 0.05 eV per atom and volumes by 1.5% on average. Its competing phases and elements may have used any of our builds. Put on one zero, their energies agreed within 0.13 meV per atom in nine of ten, but about one magnetic run in fifty ended in another state."}, "notes": ["A learned potential took the relaxation's first steps, and DFT finished it. No distortion of lower symmetry was looked for, except any that an order of spins or orbitals brings, so the crystal may be unstable against one.", "The hull is built from a list of measured and predicted phases of these elements, in the same method. Most of those were relaxed by a learned potential and then loosely by DFT, which in a few left the potential's cell as it was.", "In our tests the cohesive energies of 22 transition metals missed by 0.4 eV per atom on average, and a compound carries its elements' errors in proportion.", "The states at the Fermi level are averaged over about 0.1 eV.", "The formation energy is relative to fcc Sr (ferromagnetic in r²SCAN, unlike the real metal; the moments lower that metal by about 8 meV per Sr atom), fcc Pd (ferromagnetic in r²SCAN, unlike the real metal; the moments lower that metal by about 10 meV per Pd atom) and α-Ga."], "structure": {"cell": {"a": 4.349, "c": 8.995}, "sites": [["Sr", "2a", 0, 0, 0], ["Pd", "2c", "1/3", "2/3", 0.25], ["Ga", "2d", "1/3", "2/3", 0.75]], "relaxed_in": "r²SCAN", "before_relaxation": {"source": "a calculated one from the Alexandria database", "space_group": "P6_3/mmc", "cell": {"a": 4.41, "c": 8.899}, "sites": [["Sr", "2a", 0, 0, 0], ["Pd", "2c", "1/3", "2/3", 0.25], ["Ga", "2d", "1/3", "2/3", 0.75]]}}, "values": {"formation_energy_eV_per_atom": -0.685, "energy_above_hull_meV_per_atom": 35, "cohesive_energy_eV_per_atom": 3.6, "band_gap_eV": 0.0, "states_at_fermi_level_per_eV_per_atom": 0.61, "unenhanced_sommerfeld_coefficient_mJ_per_K2_per_mol_of_atoms": 1.44, "density_g_per_cm3": 5.95, "volume_Å3_per_atom": 24.55, "magnetic_order": "none", "dimensions_of_bonding": 3, "is_polar": false, "nearest_neighbours_Å": {"Pd–Ga": 2.51, "Sr–Pd": 3.37}, "neighbours": {"Sr": "6 Pd at 3.37 Å and 6 Ga at 3.37 Å", "Pd": "3 Ga at 2.51 Å and 6 Sr at 3.37 Å", "Ga": "3 Pd at 2.51 Å and 6 Sr at 3.37 Å"}, "lowest_mixture_of_other_formulas": [{"formula": "Sr3Pd3Ga2", "space_group": "Pnma", "share_of_atoms": 0.667, "formation_energy_eV_per_atom": -0.717, "structure_is_from": "Alexandria"}, {"formula": "SrGa2", "space_group": "P6/mmm", "share_of_atoms": 0.167, "formation_energy_eV_per_atom": -0.602, "structure_is_from": "the Materials Project"}, {"formula": "SrPd3Ga2", "space_group": "P6/mmm", "share_of_atoms": 0.167, "formation_energy_eV_per_atom": -0.812, "structure_is_from": "OQMD"}], "energy_above_that_mixture_meV_per_atom": 29}, "notes_on_the_results": {"notes": ["The crystal lies 35 meV per atom above another structure of this formula, one built by analogy with a form of LaNiGa, in space group P2_1/c. That structure has a formation energy of −0.720 eV per atom and 24.0 Å³ per atom, and is listed with 12 atoms in its primitive cell. On its own mesh of k-points, that structure's gap is zero in r²SCAN.", "No lower state came from starting with parallel spins."]}, "run_times": {"relaxation_and_ground_state": ["The learned potential PET-MAD, first guess at the structure, which DFT may not use (6 atoms): 12 s on 4 vCPUs (Intel Xeon).", "r²SCAN single point, 5 runs (6 atoms): from 9 s (256 k-points, light settings) to 16 s (864 k-points) on 4 vCPUs (Intel Xeon), summing to 60 s.", "r²SCAN relaxation (6 atoms, 324 k-points, 5 steps): 20 s on 4 vCPUs (Intel Xeon).", "r²SCAN relaxation (6 atoms, 864 k-points, 5 steps): 9 s on 16 vCPUs (Intel Xeon).", "r²SCAN single point with band energies (6 atoms, 405 k-points, bands at 147 k-points): 14 s on 4 vCPUs (Intel Xeon).", "Together these used 9.5 vCPU-minutes."]}}